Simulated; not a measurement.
{"material": "amorphous SiO₂/largely crystalline HfO₂ with an oxide layer of 75% Ga and 25% Sc", "family": "dipole layers between amorphous silica and largely crystalline hafnia", "design": {"dopant": "Sc", "codopant": "Ga", "share": 75}, "added_cations_1e14_per_cm2": {"Ga": 5.44, "Sc": 1.81}, "method": "Learned potentials made this structure. NEP89 quenched the two films, and PET-MAD relaxed them, and then, with every mass set to 25 u, melted the middle of the stack at 5000 K, held it at 3200 K for 4.5 ps, cooled it to 1400 K in 9 ps and then to 100 K, and relaxed it. r²SCAN in our DFT code at 500 eV (PAW, Γ point, dipole correction) then relaxed it for up to 12 steps, towards 0.12 eV/Å. Atoms tagged 0 stayed where the potentials put them, and those tagged 2 moved as one body. The undoped stacks' and crystalline oxides' values were calculated beforehand in our DFT code, with the same PAW files. A threshold shift is the vacuum step of a blank, which is the same stack with a layer of HfO₂, less this stack's.", "check_against_measurements": {"summary": "This method missed its check against measured shifts twice. At first, against the stack with no layer, only three of La, Al, Y, Mg and Sc had the right sign, where four were asked. The blank was brought in after that, and Ti, Ta, Sr and three lanthanides were tried, the last with Y standing in for them in the melt. Differences between layers were then 0.32 V off (root mean square), where 0.25 was allowed and predicting no change gives 0.44. Against the blank, ten of the 11 shifts were too negative, and two of the three measured as positive weren't reproduced. The most negative shift was about twice the largest reported for it, and for the four new elements with negative measured shifts, differences were no better than predicting none. So the check supports a large change's direction, and not its size. Most measured doses are unknown, and two values are inferred from abstracts. The other elements, and the gap, thickness and energy, are unchecked.", "properties": {"threshold shift": {"bar": "missed, with differences between layers 0.32 V off, where 0.25 was allowed and predicting no change gives 0.44, and two of three measured positive shifts not reproduced", "least_change_taken_as_resolved": "0.75 V"}}}, "limits": "There is no silicon channel, gate metal or fixed charge, and the layer was put at the interface by hand. The potentials have no explicit long-range electrostatics. PET-MAD's energies favour large dipoles more than r²SCAN's do, so it probably exaggerates differences between layers. The slab's free faces can set its gap. The melt's height is fixed by an assumed volume for each oxide, which the added thickness mostly repeats.", "zero_of_the_shifts": "The blank only adds HfO₂ to HfO₂, which should shift nothing, yet its vacuum step lies 0.26 ± 0.05 V from that of the stack with no layer, for an unknown cause. So the zero of these shifts is unsure by about that much, and those from the blank were mostly more negative than the measured ones.", "cells": 127, "threshold_shift_V": {"mean": 0.043, "standard_error": 0.068}, "added_thickness_angstrom": {"mean": 2.085, "standard_error": 0.022}, "slab_gap_r2SCAN_plus_HSE06_opening_eV": {"mean": 4.977, "standard_error": 0.034}, "energy_per_cation_from_crystalline_oxide_eV": {"mean": 0.265, "standard_error": 0.027}, "single_cells_shifts_V": [0.94, 0.92, -0.62, -1.08, -0.33, 0.09, 1.0, -0.27, 0.44, 0.42, 0.6, -0.48, 1.16, -0.27, 0.03, -0.28, -1.12, 0.46, -0.3, 1.05, -0.22, 1.43, 0.31, 0.59, 0.77, 0.92, -0.83, 0.1, -0.88, -0.06, 0.45, -0.76, -2.15, 0.49, 0.84, -0.4, 0.02, 0.29, -0.69, -0.27, 1.19, 0.28, -0.16, 0.33, 1.29, -0.46, 0.7, -0.66, 0.14, 0.03, -0.37, -0.27, 0.64, 0.73, 1.37, -1.48, -0.34, 0.13, -0.68, -0.62, 0.21, -0.57, -0.3, -1.18, -0.61, 0.83, -0.73, 0.43, -0.68, -0.53, 0.54, 1.46, 0.66, 0.62, -0.9, 0.38, 0.33, -1.11, -0.42, 0.61, 0.31, 0.34, -0.78, -0.54, -1.1, 0.38, -0.01, 0.71, -0.85, 1.77, 0.4, 1.38, -0.04, -1.39, 0.42, -0.28, -1.09, 0.44, -1.43, -0.54, -1.11, 0.52, -0.55, 2.24, 0.67, -0.21, 0.87, -0.13, 0.46, 0.68, -0.0, 0.76, -0.02, 0.9, -0.61, 0.1, -0.2, -0.37, -1.14, 0.3, -0.64, 1.42, -0.01, -1.07, 0.73, 0.83, -0.11], "report": "Means over 127 cells, each ± its standard error. Learned potentials melted, quenched and relaxed them, and r²SCAN relaxed their middles further.\nLeft out: 1 because the gap was under 0.2 eV.\nThreshold shift from the blank: +0.04 ± 0.07 V. Single cells scatter by 0.77 V, with quartiles of −0.54, +0.03 and +0.60 V.\nThat is a dipole of +0.02 ± 0.03 D for each added cation, counted positive where the hafnia's side is positive.\nFrom the stack with no layer, the shift would be +0.31 ± 0.07 V. The check against measurements didn't settle which zero is better.\nFormal ionic charges on the same atoms, with no electronic screening, would give −0.17 ± 0.34 V from the blank.\nIn 4 of the cells, HSE06 at fixed atoms moves the shift by −0.01 ± 0.02 V. That isn't included.\nNo measured shift was compared for Ga.\nMeasured with Sc alone, in other stacks: −0.05 V for a whole film of its oxide, with fixed charge taken out (Adachi et al., ECS Transactions 11(4), 157, 2007).\nGa: effective coordination number 4.1, with Ga–O bonds of 1.87 Å. Of its oxygens, 39% also bind Si and 59% Hf. Its depths have a standard deviation of 1.9 Å.\nSc: effective coordination number 4.7, with Sc–O bonds of 2.07 Å. Of its oxygens, 37% also bind Si and 62% Hf. Its depths have a standard deviation of 1.9 Å.\nAgainst the stack with no layer, Si–O–Si bridges change by −2.2 ± 0.2 a cell, and oxygens on just one Si by +4.5 ± 0.3. Against the blank, whose HfO₂ itself opens about two bridges, they change by −0.2 ± 0.2 and +0.4 ± 0.3.\nCells with an O–O bond: 1.\nThickness added to the stack with no layer: +2.08 ± 0.02 Å. The melt was held 2.07 Å taller, by an assumed 28.5 Å³ for each added cation with its oxygen, so this thickness mostly repeats an input.\nGap of the whole slab: 4.98 ± 0.03 eV, against 5.09 in the blank. It is r²SCAN's mean of 3.88 eV, plus the 1.10 eV that HSE06 adds in 4 of the cells.\nIn r²SCAN the highest filled state lies 94% on O, with 28% in the two unmelted outer layers. In r²SCAN the lowest empty state lies 48% on O, 29% on Hf, 14% on Ga, 6% on Sc, with 32% in the two unmelted outer layers. A state's shares are as our DFT code divides it among the atoms, and another division would give other shares.\nEnergy to take in a cation from Ga₂O₃ (space group 12, relaxed in r²SCAN in VASP) and Sc₂O₃ (space group 206, relaxed in r²SCAN in VASP): +0.26 ± 0.03 eV. It includes what the fast quench leaves in the glass.\nr²SCAN's root mean square force on the melted atoms was 0.17 eV/Å before it relaxed them. The largest force left in a cell has a median of 0.10 eV/Å, and is at most 1.47.", "run_times": ["melt and quench of 2 cells with the learned potential PET-MAD, 64 runs (164 atoms): 2,055 to 5,384 s each on 4 vCPUs (AMD EPYC, Intel Xeon).", "r²SCAN relaxation in our DFT code, 128 runs (164 atoms): 103 to 858 s each on 16 vCPUs (AMD EPYC, Intel Xeon).", "HSE06 single point in our DFT code, 4 runs (164 atoms): 388 to 704 s each on 16 vCPUs (AMD EPYC, Intel Xeon)."]}